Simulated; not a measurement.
{"formula": "Ag3Ga4", "space_group": "C2/m", "property": "relaxed structure and formation energy", "method": {"name": "r²SCAN", "program": "dft", "known_error": "On alloys and other crystals with few anions or none in our tests, it missed measured formation enthalpies by 0.05 eV per atom and volumes by 1.5% on average. Its competing phases and elements may have used any of our builds. Put on one zero, their energies agreed within 0.13 meV per atom in nine of ten, but about one magnetic run in fifty ended in another state."}, "notes": ["A learned potential took the relaxation's first steps, and DFT finished it. No distortion of lower symmetry was looked for, except any that an order of spins or orbitals brings, so the crystal may be unstable against one.", "The hull is built from a list of measured and predicted phases of these elements, in the same method. Most of those were relaxed by a learned potential and then loosely by DFT, which in a few left the potential's cell as it was.", "In our tests the cohesive energies of 22 transition metals missed by 0.4 eV per atom on average, and a compound carries its elements' errors in proportion.", "The states at the Fermi level are averaged over about 0.1 eV.", "A label such as Ag1 counts that element's sites, in the structure's order.", "The formation energy is relative to fcc Ag and α-Ga."], "structure": {"cell": {"a": 13.223, "b": 3.127, "c": 6.786, "beta": 116.45}, "sites": [["Ag", "2a", 0, 0, 0], ["Ag", "4i", 0.2408, 0, 0.3105], ["Ga", "4i", 0.0779, 0, 0.4456], ["Ga", "4i", 0.357, 0, 0.0834]], "relaxed_in": "r²SCAN", "before_relaxation": {"source": "a calculated one from the Alexandria database", "space_group": "C2/m", "cell": {"a": 13.649, "b": 3.245, "c": 6.689, "beta": 118.95}, "sites": [["Ag", "2a", 0, 0, 0], ["Ag", "4i", 0.236, 0, 0.3006], ["Ga", "4i", 0.0824, 0, 0.4597], ["Ga", "4i", 0.3695, 0, 0.1118]]}}, "values": {"formation_energy_eV_per_atom": 0.074, "energy_above_hull_meV_per_atom": 82, "cohesive_energy_eV_per_atom": 2.78, "band_gap_eV": 0.0, "states_at_fermi_level_per_eV_per_atom": 0.29, "unenhanced_sommerfeld_coefficient_mJ_per_K2_per_mol_of_atoms": 0.68, "density_g_per_cm3": 7.97, "volume_Å3_per_atom": 17.94, "magnetic_order": "none", "dimensions_of_bonding": 3, "is_polar": false, "nearest_neighbours_Å": {"Ga–Ga": 2.48, "Ag–Ga": 2.62}, "neighbours": {"Ag1": "6 Ga (4 at 2.70 and 2 at 2.73 Å) and 4 Ag (2 at 2.93 and 2 at 3.13 Å)", "Ag2": "6 Ga at 2.62 to 2.86 Å and 5 Ag (3 at 2.93 and 2 at 3.13 Å)", "Ga1": "7 Ga (1 at 2.48 and 6 at 3.13 to 3.31 Å) and 4 Ag (1 at 2.69, 2 at 2.72 and 1 at 2.73 Å)", "Ga2": "5 Ag (1 at 2.62, 2 at 2.70 and 2 at 2.86 Å) and 8 Ga at 2.98 to 3.31 Å"}, "lowest_mixture_of_other_formulas": [{"formula": "Ag3Ga", "space_group": "R3", "share_of_atoms": 0.571, "formation_energy_eV_per_atom": -0.014, "structure_is_by_analogy": true}, {"formula": "Ga", "share_of_atoms": 0.429}], "energy_above_that_mixture_meV_per_atom": 82}, "notes_on_the_results": {"notes": ["Another structure of this formula, one from Alexandria in space group P-1, lies 5 meV per atom below the crystal. That structure has a formation energy of 0.069 eV per atom and 17.6 Å³ per atom, and is listed with 7 atoms in its primitive cell. On its own mesh of k-points, that structure's gap is zero in r²SCAN.", "No lower state came from starting with parallel spins."]}, "run_times": {"relaxation_and_ground_state": ["The learned potential PET-MAD, first guess at the structure, which DFT may not use (7 atoms): 14 s on 4 vCPUs (AMD EPYC).", "r²SCAN single point, 4 runs (7 atoms): from 8 s (288 k-points, light settings) to 20 s (288 k-points, spin-polarised, light settings) on 4 vCPUs (Intel Xeon), summing to 57 s.", "r²SCAN single point (7 atoms, 864 k-points): 7 s on 16 vCPUs (AMD EPYC).", "r²SCAN relaxation, 2 runs (7 atoms): 8 s (384 k-points, 8 steps) and 20 s (864 k-points, 5 steps) on 16 vCPUs.", "r²SCAN single point with band energies (7 atoms, 400 k-points, bands at 434 k-points): 17 s on 16 vCPUs (Intel Xeon).", "Together these used 19 vCPU-minutes."]}}